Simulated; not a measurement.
{"formula": "SrPd3In3", "space_group": "P6_3/m", "property": "relaxed structure and formation energy", "method": {"name": "r²SCAN", "program": "dft", "known_error": "On alloys and other crystals with few anions or none in our tests, it missed measured formation enthalpies by 0.05 eV per atom and volumes by 1.5% on average. Its competing phases and elements may have used any of our builds. Put on one zero, their energies agreed within 0.13 meV per atom in nine of ten, but about one magnetic run in fifty ended in another state."}, "notes": ["A learned potential took the relaxation's first steps, and DFT finished it. No distortion of lower symmetry was looked for, except any that an order of spins or orbitals brings, so the crystal may be unstable against one.", "The hull is built from a list of measured and predicted phases of these elements, in the same method. Most of those were relaxed by a learned potential and then loosely by DFT, which in a few left the potential's cell as it was.", "In our tests the cohesive energies of 22 transition metals missed by 0.4 eV per atom on average, and a compound carries its elements' errors in proportion.", "The states at the Fermi level are averaged over about 0.1 eV.", "The formation energy is relative to fcc Sr (ferromagnetic in r²SCAN, unlike the real metal; the moments lower that metal by about 8 meV per Sr atom), fcc Pd (ferromagnetic in r²SCAN, unlike the real metal; the moments lower that metal by about 10 meV per Pd atom) and tetragonal In.", "Our list of phases has no other structure of this formula, so none was compared."], "values": {"formation_energy_eV_per_atom": -0.56, "energy_above_hull_meV_per_atom": 115, "cohesive_energy_eV_per_atom": 3.6, "band_gap_eV": 0.0, "states_at_fermi_level_per_eV_per_atom": 0.26, "unenhanced_sommerfeld_coefficient_mJ_per_K2_per_mol_of_atoms": 0.62, "density_g_per_cm3": 7.74, "volume_Å3_per_atom": 23.04, "magnetic_order": "none", "dimensions_of_bonding": 3, "is_polar": false, "nearest_neighbours_Å": {"Pd–In": 2.68, "Sr–Pd": 3.07}, "neighbours": {"Sr": "9 Pd (3 at 3.07 and 6 at 3.31 Å) and 3 In at 3.64 Å", "Pd": "4 In (2 at 2.68, 1 at 2.69 and 1 at 2.85 Å), 2 Pd at 2.86 Å and 3 Sr (1 at 3.07 and 2 at 3.31 Å)", "In": "4 Pd (2 at 2.68, 1 at 2.69 and 1 at 2.85 Å), 4 In at 3.39 Å and 1 Sr at 3.64 Å"}, "lowest_mixture_of_other_formulas": [{"formula": "SrPd3In2", "space_group": "P6mm", "share_of_atoms": 0.571, "formation_energy_eV_per_atom": -0.719, "structure_is_from": "our own calculations"}, {"formula": "Pd2In3", "space_group": "P-3m1", "share_of_atoms": 0.238, "formation_energy_eV_per_atom": -0.556, "structure_is_from": "the Materials Project"}, {"formula": "SrPdIn2", "space_group": "Cmcm", "share_of_atoms": 0.191, "formation_energy_eV_per_atom": -0.697, "structure_is_from": "the Materials Project"}], "energy_above_that_mixture_meV_per_atom": 115}, "structure": {"cell": {"a": 9.074, "c": 4.524}, "sites": [["Sr", "2c", "1/3", "2/3", 0.25], ["Pd", "6h", 0.433, 0.0439, 0.25], ["In", "6h", 0.2992, 0.2498, 0.25]], "relaxed_in": "r²SCAN", "before_relaxation": {"source": "a calculated one from the Alexandria database", "space_group": "P6_3/m", "cell": {"a": 9.196, "c": 4.517}, "sites": [["Sr", "2c", "1/3", "2/3", 0.25], ["Pd", "6h", 0.4362, 0.0461, 0.25], ["In", "6h", 0.2974, 0.247, 0.25]]}}, "notes_on_the_results": {"notes": ["No lower state came from starting with parallel spins.", "Its electrons could fill whole bands, but these overlap the next by at least 1.84 eV."]}, "run_times": {"relaxation_and_ground_state": ["The learned potential PET-MAD, first guess at the structure, which DFT may not use (14 atoms): 9 s on 4 vCPUs (AMD EPYC).", "r²SCAN single point, 4 runs (14 atoms): from 15 s (128 k-points, light settings) to 30 s (128 k-points, spin-polarised, light settings) on 4 vCPUs (Intel Xeon), summing to 90 s.", "r²SCAN single point (14 atoms, 396 k-points): 15 s on 16 vCPUs (Intel Xeon).", "r²SCAN relaxation (14 atoms, 144 k-points, 6 steps): 11 s on 16 vCPUs (Intel Xeon).", "r²SCAN single point with band energies (14 atoms, 225 k-points, bands at 120 k-points): 23 s on 16 vCPUs (Intel Xeon).", "Together these used 20 vCPU-minutes."]}}